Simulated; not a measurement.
{"formula": "CaZrNi2As2", "space_group": "P6_3/mmc", "property": "optical response and colour of a metal", "method": {"name": "r²SCAN", "program": "dft", "known_error": "In our tests on 21 metals, its reflectance near 633 nm missed the measured one by 4 percentage points in the median, but by 19 to 28 in copper, TiN and AuAl₂, and in an earlier test by 38 in VN."}, "notes": ["The spectrum is that of independent particles, without local fields or spin–orbit coupling. The free electrons' damping isn't calculated, but taken as 0.1 eV. The transitions between bands are smeared by 0.1 eV, and their lifetimes, which would smooth peaks and dips, are left out.", "A reflectance is a flat surface's at normal incidence, and the colour is that of its mirror reflection in daylight. They and ε are means over polarisations. The film is free-standing and has that mean ε, and the sunlight is AM1.5G. The sphere is far smaller than the wavelength, and a value for a range is a mean over photon energy.", "The lowest plasmon is taken as the first energy at which ε₁ rises through zero with an ε₂ under 2, or under 5 if that zero is sharp. The strongest peak of energy loss can lie far higher. Over 8 eV ε₁ often grazes zero, so the plasmon can be many eV wide, and another zero could have counted. Its energy hasn't been tested against measurement."], "values": {"unscreened_plasma_energy_of_free_electrons_eV": 3.38, "least_unscreened_plasma_energy_over_polarisations_eV": 2.03, "polarisation_of_plasmon_and_onset": "across c", "lowest_plasmon_eV": 16.55, "interband_onset_eV": null, "reflectance_percent": {"450 nm": 37, "550 nm": 41, "633 nm": 44, "650 nm": 46}, "permittivity_at_633_nm": {"ε1": 1.9, "ε2": 13}, "interband_ε2": {"0.5 eV": 24, "0.75 eV": 22, "1 eV": 16, "1.25 eV": 15, "1.5 eV": 15, "2 eV": 12, "3 eV": 8.9, "5 eV": 9.1}, "colour_CIELAB": {"L*": 70, "a*": 0, "b*": 4, "C*": 4}, "sunlight_absorbed_by_an_opaque_piece_percent": 54, "daylight_through_a_10_nm_film_percent": 36, "width_of_hyperbolic_range_eV": 0.0, "absorption_of_a_small_sphere_in_water_um2_per_um3": {"400 to 700 nm": 18, "700 to 1350 nm": 7.3}, "mean_interband_ε2_from_800_to_2500_nm": 18}, "structure": {"cell": {"a": 3.962, "c": 15.479}, "sites": [["Ca", "2b", 0, 0, 0.25], ["Zr", "2a", 0, 0, 0], ["Ni", "4f", "1/3", "2/3", 0.1067], ["As", "4f", "1/3", "2/3", 0.6164]], "relaxed_in": "r²SCAN", "starting_structure": "a calculated one, made by putting other elements into a structure from the Materials Project or the Crystallography Open Database and relaxing it with the learned potential PET-OMat"}, "ground_state": {"method": "r²SCAN", "program": "dft", "energy_above_hull_meV_per_atom": 0, "magnetic_order": "none"}, "notes_on_the_results": {"notes": ["The free electrons' plasma energy is 3.38 eV (3.9 across c and 2.0 along c). The plasmon is given for light polarised across c, where the crystal conducts best. That polarisation's ε₁ first rises through zero at 1.15 eV, but with an ε₂ of 12 that is too damped to count as a plasmon. The lowest zero that is sharp, or has little loss, is the plasmon at 16.55 eV.", "Up to 8 eV, the mean ε₂ of the transitions between bands has local peaks of 32 at 0.4 eV, 10 at 4.6 eV and 8.1 at 6.8 eV. For light polarised across c, the ε₂ of the transitions between bands is already over 1 at 0.3 eV, the lowest energy that is looked at, so no onset is given. A clear window, in which it stays under 1 just above the plasmon, is looked for only where the plasmon lies under 5 eV.", "The absorption of a small sphere of it in water has no strong, clear peak between 0.5 and 5 eV, but rises to 49 μm² per μm³ by 5 eV. The sphere's plasmon needs ε₁ near −3.5 and a small ε₂.", "From 0.36 eV to 1.14 eV, ε₁ is negative for one polarisation and positive for another, and that is the widest of several such stretches. But to count as hyperbolic it has to be larger in size than ε₂ in both, and no such range is 0.05 eV wide. Within that stretch it comes nearest at 0.44 eV, where ε is −55 + 55i across c and 12 + 8.7i along c."]}, "run_times": {"this_property": ["r²SCAN single point with independent-particle optics (12 atoms, 363 k-points, 193 bands, k·p interpolation between the k-points): 2.1 min on 4 vCPUs (AMD EPYC)."]}}